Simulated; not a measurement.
{"formula": "InP", "space_group": "P6_3mc", "property": "point defect", "of": {"defect": "P vacancy"}, "method": {"name": "r²SCAN+rVV10 supercell at one k-point, searched from several starting structures in PBEsol, corrected for its size, and set against HSE06's band edges", "program": "VASP 6.6.1, with our DFT code for the band edges and the permittivity, and pydefect 0.10.1 for the correction", "known_error": "Seven anion vacancies' levels were 0.6 eV from measured ones on average; formation energies were 0.5 eV off for Schottky and Frenkel pairs, nearly all in halides, and a like calculation of neutral oxygen vacancies was 0.8 eV off."}, "notes": ["Charges from +3 to −3 were calculated, in a supercell of 48 atoms whose images lie 10.8 Å apart. There, at one mean-value k-point, away from Γ, VASP relaxed 20 defect structures with PBEsol, and then, with r²SCAN+rVV10, the best at each charge that the defect held. A relaxation stops, often at its first step in the second functional, once it is predicted to gain under 4 meV more in the first or 8 meV in the second, and that gain is counted. One that runs out of steps may have up to 50 meV left. The size correction (after Kumagai and Oba) uses a static permittivity of 11.8 to 12.5 by axis.", "The remaining notes are on the crystal's structure and ground state.", "The gap in r²SCAN+rVV10 is typically 20 to 30% too narrow, by our tests."], "caution": "Some of these results are doubtful; see the notes after them.", "values": {"host_band_gap_eV": 1.48, "stable_charges": [1, -1], "further_charges_may_be_stable": true, "transition_levels": [{"charges": "+1/-1", "above_valence_band_eV": 0.91, "below_conduction_band_eV": 0.57}], "formation_energy_with_fermi_level_at_valence_band_top_eV": {"+3": 1.42, "+2": 1.51, "+1": 1.33, "0": 2.27, "-1": 3.14, "-2": 4.85, "-3": 6.59}, "formation_energy_with_fermi_level_in_mid_gap_eV": 2.07, "growth_for_these_energies": {"favours_the_defect": "most", "chemical_potentials_from_elements_at_0_K_eV": {"P": -0.7}, "in_equilibrium_with": ["elemental In"]}, "opposite_growth": {"chemical_potentials_from_elements_at_0_K_eV": {"P": 0.0}, "in_equilibrium_with": ["elemental P"], "adds_to_formation_energy_eV": 0.7}, "capture_of_a_carrier": {"charge_before": -1, "captures": "hole", "zero_phonon_line_eV": 0.87, "relaxation_energy_eV": 0.32, "mean_phonon_energy_meV": 16, "huang_rhys_factor": 20.0, "classical_barrier_to_nonradiative_capture_eV": 0.23, "emission_peak_if_radiative_eV": 0.54, "emission_width_at_300_K_eV": 0.31}}, "structure": {"cell": {"a": 4.155, "c": 6.82}, "sites": [["In", "2b", "1/3", "2/3", 0], ["P", "2b", "1/3", "2/3", 0.3745]], "relaxed_in": "r²SCAN+rVV10", "starting_structure": "a calculated one from the Open Quantum Materials Database"}, "ground_state": {"method": "r²SCAN+rVV10", "program": "our DFT code", "energy_above_hull_meV_per_atom": 0, "magnetic_order": "none"}, "notes_on_the_results": {"notes": ["Aligned by the mean electrostatic potential, HSE06's valence-band top lies 0.22 eV below r²SCAN+rVV10's, and its conduction-band bottom 0.12 eV above r²SCAN+rVV10's, whose gap is 1.13 eV with the supercell's settings. Unless it is said below, a deep level stays put while those edges move, so its depth changes by that edge's shift.", "The level (+1/−1) takes more than one electron at once, but there the charge 0 lies 0.04 eV higher, so near that a negative U isn't shown.", "At a charge of +1, its 4 nearest In (at first 2.55 Å away) move by up to 0.3 Å outwards and 0.4 Å inwards. At a charge of −1, its 4 nearest In (at first 2.55 Å away) move about 0.35 Å inwards.", "At a charge of +3 it or the atoms near it can rearrange, but the best such structure that was found misses being stable by 0.09 eV where it comes nearest: its 4 nearest In (at first 2.55 Å away) move about 0.55 Å outwards.", "At a charge of −1 the defect can capture a hole from the valence-band top, which frees 0.87 eV. The atoms then move, by 5.0 amu^½ Å in mass-weighted distance, and give 0.32 eV to phonons, so the emission peaks at 0.54 eV. Of that relaxation, 0.03 eV is the correction for the cell's size, mostly for the ions' polarisation beyond it. The motion and its forces are only those within the cell. By the forces that set off that motion, the phonons' mean energy is 16 meV, and so the Huang–Rhys factor is 20. That makes the band 0.17 eV wide at half its height in the cold, and 0.31 eV at 300 K. The two states' parabolas cross 0.23 eV up, which is the classical barrier to capture without light. Any error in HSE06's gap passes into these energies. This capture is at the level (0/−1), 0.87 eV above the valence-band top and 0.61 eV below the conduction-band bottom. That isn't among the levels above, since the state at a charge of 0 misses being stable by 0.04 eV where it comes nearest. In that state, with one unpaired electron and 43% of the atoms' spin on three In, its 4 nearest In (at first 2.55 Å away) move about 0.25 Å inwards. Stiff modes rule the phonons' mean energy, so the Huang–Rhys factor is a lower bound. In our tests in GaN, this method's emission peaks were 0.15 to 0.9 eV too low.", "The size correction reaches 1.6 eV, so the energy at a charge of −3 is less sure.", "Another form of this crystal is 5 meV per atom lower, so this one may be unstable to a distortion that this supercell can't hold."]}, "run_times": {"this_property": ["Our DFT code, r²SCAN single point, 2 runs (4 atoms): 5 s (144 k-points) and 6 s (486 k-points) on 4 vCPUs (AMD EPYC).", "Our DFT code, r²SCAN single point with band energies, 3 runs (4 atoms): from 6 s (245 k-points, bands at 4 k-points) to 9 s (144 k-points, bands at 3 k-points) on 4 vCPUs, summing to 23 s.", "Our DFT code, HSE06 single point (4 atoms, 196 k-points): 13 s on 16 vCPUs (AMD EPYC).", "Our DFT code, r²SCAN DFPT Γ-point phonons, permittivity and Born charges with their ground state (4 atoms, 320 k-points, 847-point k-mesh for the density and further k-points of its own for the field's response): 73 s on 4 vCPUs (AMD EPYC).", "pydefect, finite-size charge corrections, 24 runs: 2 to 3 s each on 4 vCPUs (Intel Xeon), summing to 68 s.", "Its runs, timed or not, include those on the perfect crystal, and any on an element, but not those behind its hull of competing phases."]}}